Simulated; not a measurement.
{"formula": "BeSiP2", "space_group": "I-42d", "property": "point defect", "of": {"defect": "Al on Si's site"}, "method": {"name": "HSE06 supercell at one k-point, with the atoms held where r²SCAN left them after a search in PBEsol, and corrected for its size", "program": "VASP 6.6.1, with our DFT code for the band gap and the permittivities, and pydefect 0.10.1 for the correction"}, "notes": ["Charges from +1 to −1 were calculated, in a supercell of 48 atoms whose images lie 9.6 Å apart. There, at one mean-value k-point, away from Γ, VASP relaxed eight defect structures with PBEsol, and then, with r²SCAN, the best at each charge that the defect held. A relaxation stops, often at its first step in the second functional, once it is predicted to gain under 4 meV more in the first or 8 meV in the second, and that gain is counted. One that runs out of steps may have up to 50 meV left. The size correction (after Kumagai and Oba) uses a static permittivity of 9.7 to 10.1 by axis.", "Only the nearest neighbours are listed, so longer bonds may be left out.", "A shallow level's depth isn't the hybrid's own, since the model takes its mass and permittivity from the study in r²SCAN.", "The remaining notes are on the crystal's structure and ground state.", "The gap in r²SCAN is typically 20 to 30% too narrow, by our tests."], "caution": "Some of these results are doubtful; see the notes after them.", "structure": {"cell": {"a": 5.117, "c": 10.201}, "sites": [["Be", "4a", 0, 0, 0], ["Si", "4b", 0, 0, 0.5], ["P", "8d", 0.2367, 0.25, 0.125]], "relaxed_in": "r²SCAN", "starting_structure": "a calculated one from the Alexandria database"}, "values": {"host_band_gap_eV": 1.87, "stable_charges": [0, -1], "transition_levels": [{"charges": "0/-1", "above_valence_band_eV": 0.09, "below_conduction_band_eV": 1.78, "kind": "shallow acceptor"}]}, "ground_state": {"method": "r²SCAN", "program": "our DFT code", "energy_above_hull_meV_per_atom": 0, "magnetic_order": "none"}, "notes_on_the_results": {"notes": ["VASP then ran HSE06 on two of the defect's structures and on the perfect cell, with the atoms held. Those are the states that were stable in r²SCAN or might become so, and the hybrid hasn't tested any other charge. The valence-band top is the perfect cell's highest level, moved by r²SCAN's step from its k-point to the true top, and the gap of 1.9 eV is HSE06's by our DFT code.", "As the Fermi level rises through the gap, the defect's charge goes from 0 to −1. (0/−1) is shallow: no deeper state of its hole was found, and a hydrogen-like model with a calculated band mass of 0.64 free-electron masses binds it by roughly 0.09 eV. No positive state was found to be stable in the gap.", "Counting from the valence-band top, the study from r²SCAN's energies, in the same gap, has (0/−1) shallow, about 0.09 eV from the valence-band top by a hydrogen-like model.", "At a charge of −1, it has 4 P at 2.32 Å, where Si had 4 P at 2.25 Å.", "In HSE06 some of the charge is in a band at a charge of 0, so that state is left out.", "These further numbers aren't settled. A state at a charge of 0 isn't counted, since some of the charge is in a band. If it is counted, then by HSE06's own states, at 0 and −1, (0/−1) lies 0.33 eV above the valence-band top. The energy of so spread a hole depends on the cell. At its one k-point, the perfect crystal's highest filled level lies 0.19 eV below the valence-band top, and the hole gains up to 0.16 eV by exchange with itself."], "on_the_method": {"known_error": "Only two deep acceptors' levels were checked, which were 0.06 and 0.13 eV deeper than measured."}}, "run_times": {"this_property": ["Our DFT code, r²SCAN single point (8 atoms, 75 k-points): 4 s on 4 vCPUs (Intel Xeon 6975P-C).", "Our DFT code, HSE06 single point with band energies (8 atoms, 147 k-points, bands at 2 k-points): 4.2 min on 16 vCPUs (Intel Xeon).", "Our DFT code, r²SCAN single point with band energies (8 atoms, 147 k-points, bands at 4 k-points): 6 s on 4 vCPUs (Intel Xeon).", "Our DFT code, r²SCAN DFPT Γ-point phonons, permittivity and Born charges with their ground state (8 atoms, 200 k-points, 600-point k-mesh for the density and further k-points of its own for the field's response): 17 s on 16 vCPUs (AMD EPYC).", "pydefect, finite-size charge corrections, 8 runs: 2 to 3 s each on 4 vCPUs (AMD EPYC), summing to 21 s.", "Its runs, timed or not, include those on the perfect crystal, and the semilocal search for the defect's structures."]}}